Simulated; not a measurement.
{"reaction": "[LaCl₂(H₂O)₇]⁺ ⇌ [LaCl₂(OH)(H₂O)₄] + 2 H₂O + H⁺", "what": "Loss of a proton from La(III) with 2 × chloride, at a net charge of +1", "ligand": {"name": "chloride", "as_a_neutral_molecule": "HCl", "SMILES_without_its_movable_protons,_and_with_its_donors_numbered": "[Cl-:1]"}, "about": "An equilibrium in water at 25 °C and infinite dilution, of the sort that decides what wet etches, cleans and polishes dissolve and keep in solution. A complex here has one central atom, and is given in its lowest form found, with whatever number of bound waters that has. Ions and ligands are crossed to fill series, so many of these species would really precipitate, polymerise or react further, or form too slowly to be seen, and none of that is considered.", "series": ["Loss of a proton from M(III) with 2 × chloride, at a net charge of +1", "Loss of a proton from La(III) with 2 × L, at a net charge of +1", "Loss of a proton from La(III) with n × chloride, at a net charge of +3 − n", "Loss of a proton from La(III) with 2 × chloride, at a net charge of q"], "method": {"solvent": "There are two models of the water, both inside a continuum. The fuller one gives each solute 12 explicit outer waters, beyond any that are bound to its centre. The other has no outer waters. The continuum has no hydrogen bonds, and hydrates small or highly charged ions too weakly, so without outer waters a reaction that neutralises charge is often too favourable by many powers of ten.", "structures": "The learned potential OrbMol-v2, with a cheap continuum and corrections from DFT, searched the number of bound waters, the donors, the protons' places, the shape and the conformation. The lowest forms were then relaxed in B3LYP-D4 by PySCF, in C-PCM water with SMD's radii, with def2-SVP on H to F, def2-TZVP on heavier atoms (less the main groups' f functions), and diffuse functions on N, chalcogens and halogens. They were ranked by their free energy in ωB97M-V, the main method, less 8 kJ/mol for each bound water, which is our estimate of its gain from outer waters. The lowest was given outer waters, as were any close second and any likely form with one or two more bound waters, which may last only among outer ones. The lowest of those was then taken, by that method and the potential's vibrations, or by DFT's own where those were in doubt. It's used in every method. The model with no outer waters uses the form from which that cluster was begun, which needn't be its own lowest. Except under its clusters, a species is described below as it is with no outer waters.", "outer_waters": "The learned potential searched about 250 arrangements of the outer waters on that form, and B3LYP-D4 relaxed the whole of the likeliest cluster in which the solute keeps its protons and ligands. Its vibrations are from one-sided differences of DFT's forces, less the potential's estimate of their anharmonic error. A solute X has the chemical potential of X(H₂O)₁₂, less that of (H₂O)₁₂ at a twelfth of the liquid's concentration. One minimum so stands for the liquid's many arrangements. Bound waters may come off as it relaxes, which leaves more than 12 outer ones, and those further ones are subtracted at water's own chemical potential. The solute's conformation isn't searched again among the waters, so it may keep an inner hydrogen bond that they would really open. A free ligand, or an ion with only water's ligands, usually has the mean of two or three independent searches. Any CCSD(T) value with outer waters is ωB97M-V's, plus what CCSD(T) changes in the reaction without them, in which each proton is for this counted as H₃O⁺ less H₂O. There is none if a species has another form among the waters.", "free_energies": "All methods share the terms for nuclear motion: a rigid rotor with B3LYP-D4's unscaled harmonic vibrations, from differences of its forces, with Grimme's free-rotor entropy for modes under about 100 cm⁻¹. Small imaginary wavenumbers, which waters' nearly free turns often give, count as real. The terms include the spin's multiplicity and the symmetry number, which for a complex and its clusters is that of its donors on the nearest ideal polyhedron, halved if it's chiral and its ligand isn't. A linear complex has the whole molecule's, if that is larger. Other forms, conformers and orbital degeneracy aren't counted. Solutes are at 1 mol/L, and water is the pure liquid.", "stand_ins": "So it searched again, with a closed-shell element standing in for the centre, for the forms and outer waters of [LaCl₂(H₂O)₇]⁺, and for the forms and outer waters of [LaCl₂(OH)(H₂O)₄]. DFT relaxed both results with the real element, and the second was taken if it was clearly lower or a new form.", "energies": "Final energies are single points by PySCF, in the def2-TZVPD basis with density fitting, in SMD's continuum of water at 25 °C, with SMD18's radii for Br and I and at least 2 Å for each metal. Elements past Kr have def2's scalar-relativistic core potentials, and there is no other relativity, no spin–orbit coupling and no counterpoise correction. The second continuum is C-PCM, with 1.2 times the van der Waals radii (1.32 Å for H, and at least 2.4 Å for metals) and no surface tensions. The values in a vacuum are on the same structures. There most ions with two or more negative charges don't bind their last electrons, which only the basis holds in.", "water": "With outer waters, a water molecule's chemical potential is the step from (H₂O)₁₂ to (H₂O)₁₃, by the means of about 16 searches of each. Without them, it's that of one molecule in the continuum, at 55.34 mol/L.", "protons": "With outer waters, the proton's chemical potential is calculated, as the step from (H₂O)₁₂ to H⁺(H₂O)₁₂. Without them it isn't calculated: its hydration free energy is −1112.5 kJ/mol, which Tissandier and colleagues derived from measurements (as given by Kelly, Cramer and Truhlar, J. Phys. Chem. B 111, 408).", "properties": "Charges, spins and Wiberg's bond orders are of ωB97M-V's orbitals in SMD, in intrinsic atomic orbitals that are built on the free atoms' Hartree–Fock orbitals. The frontier levels are that calculation's too, where the lowest empty one is often a diffuse state, and the dipole is about the centre of mass.", "tests": "Of 464 species that were searched again with twice the starts, 13 came out over 14 kJ/mol lower with outer waters, which is 2.5 powers of ten in a constant, and 13 as much higher. The largest fall was 25 kJ/mol. Of 925 searches of outer waters on ions that had several, 1 ended over 25 kJ/mol above their middle one, or the lower of two. Such a stray is left out, but wouldn't be noticed in a complex with a ligand, which nearly always has only one. In 189 reactions with no outer waters, ωB97M-V/def2-QZVPPD was 2.9 kJ/mol from the main method on average (4.2% of their free energies' mean size). In 189 reactions with no outer waters, ωB97M-V by Psi4 was 0.9 kJ/mol from the main method on average (1.3% of their free energies' mean size).", "runs": "The runs below include those on rival forms, whose warnings needn't apply to the forms that are used."}, "doubts": ["Some of these results are doubtful; see the notes after them."], "results": [{"model": "with 12 outer waters", "equation": "[LaCl₂(H₂O)₇]⁺ ⇌ [LaCl₂(OH)(H₂O)₄] + 2 H₂O + H⁺", "known_error": "Against 183 pKa values of complexes and oxoacids that were measured, or follow from measured constants, ωB97M-V's values with 12 outer waters were 1.6 powers of ten off on average (26% of their mean size), with a mean error of −0.3. The other methods' average misses were: PBE0-D3(BJ) 2.2, r²SCAN-D4 2.6, CCSD(T) 2.1 (on 81). Between like-charged cases that differ only in the ion or the ligand, the 1548 changes were off by 55% of their measured mean size, and 90% of the 1221 of a power of ten or more had the right sign. Within one oxidation state, the 563 changes were off by 80% of their measured mean size, and 85% of the 362 of a power of ten or more had the right sign. The check of ωB97M-V, whose marks were 2 powers of ten, 50% and 85%, was missed. For the 50 with this case's charges, the mean error was −0.1, with a standard deviation of 2.5. For the 4 with this ligand, the mean error was +0.8. Too few have this ion to give an error for those.", "scatter": "Independent searches of one solute's outer waters scatter by about 6 kJ/mol, which here is a standard deviation of about 1.4 in the value.", "pKa": {"ωB97M-V": 10.4, "PBE0-D3(BJ)": 6.4, "r²SCAN-D4": 7.7}, "agreement": "The 3 methods agree in sign, and span 4.0, or 38% of ωB97M-V's value. They share the structures and the model of the water, whose errors aren't in that spread."}, {"model": "with no outer waters", "equation": "[LaCl₂(H₂O)₇]⁺ ⇌ [LaCl₂(OH)(H₂O)₄] + 2 H₂O + H⁺", "known_error": "Against 184 pKa values of complexes and oxoacids that were measured, or follow from measured constants, ωB97M-V's values with no outer waters were 3.7 powers of ten off on average (61% of their mean size), with a mean error of −1.6. The other methods' average misses were: PBE0-D3(BJ) 3.7, r²SCAN-D4 3.6, LC-ωPBE-D3(BJ) 3.8, CCSD(T) 4.3 (on 98). Between like-charged cases that differ only in the ion or the ligand, the 1583 changes were off by 91% of their measured mean size, and 87% of the 1256 of a power of ten or more had the right sign. Within one oxidation state, the 564 changes were off by 118% of their measured mean size, and 85% of the 363 of a power of ten or more had the right sign. The check of ωB97M-V, whose marks were 2 powers of ten, 50% and 85%, was missed. For the 50 with this case's charges, the mean error was −2.6, with a standard deviation of 3.1. For the 4 with this ligand, the mean error was −2.4. Too few have this ion to give an error for those.", "pKa": {"ωB97M-V": 11.3, "PBE0-D3(BJ)": 12.9, "r²SCAN-D4": 13.0, "LC-ωPBE-D3(BJ)": 12.8}, "agreement": "The 4 methods agree in sign, and span 1.7, or 15% of ωB97M-V's value. They share the structures and the model of the water, whose errors aren't in that spread.", "in_another_continuum": {"ωB97M-V in C-PCM": 10.9}}], "free_energy's_parts_kJ_per_mol": {"ωB97M-V energy in a vacuum": 1189.3, "ωB97M-V SMD solvation": 97.4, "the protons' cited hydration": -1112.5, "B3LYP-D4 nuclear motion, with spin and symmetry": -109.7, "total with no outer waters": 64.5, "ωB97M-V change to the model with outer waters": -5.1, "total with 12 outer waters": 59.5}, "species": [{"species": "[LaCl₂(H₂O)₇]⁺", "spin": "singlet", "coordination_number": 9, "shape": "capped square antiprismatic", "bonds_to_the_centre": [{"donor": "Cl", "B3LYP-D4_lengths_Å": [2.951, 3.066], "ωB97M-V_bond_orders": [0.48, 0.39]}, {"donor": "H₂O", "B3LYP-D4_lengths_Å": [2.639, 2.644, 2.646, 2.654, 2.658, 2.66, 2.678], "ωB97M-V_bond_orders": [0.25, 0.25, 0.25, 0.25, 0.24, 0.23, 0.23]}], "ωB97M-V_charges_e": {"La": 1.52, "Cl, on average": -0.68, "H₂O, on average": 0.12}, "most_positive_proton": {"on": "O", "ωB97M-V_charge_e": 0.426, "B3LYP-D4_bond_length_Å": 0.971}, "ωB97M-V_levels_eV": {"highest filled": -10.064, "lowest empty": 0.326}, "ωB97M-V_dipole_D": 5.72, "ωB97M-V_SMD_solvation_energy_kJ_per_mol": -383.6, "B3LYP-D4_zero_point_energy_kJ_per_mol": 439.2, "symmetry_number": 1, "searched": {"relaxations by the learned potential": 528, "constitutions ranked by DFT": 33, "forms that DFT began to relax": 15}, "other_forms": [{"form": "[LaCl₂(H₂O)₆]⁺", "spin": "singlet", "shape": "dodecahedral", "donors": {"Cl": 2, "H₂O": 6}, "free_energy_above_it_with_no_outer_waters_kJ_per_mol": {"ωB97M-V": -0.7, "PBE0-D3(BJ)": -2.7, "r²SCAN-D4": 1.1, "LC-ωPBE-D3(BJ)": -5.6}}, {"form": "[LaCl₂(H₂O)₅]⁺", "spin": "singlet", "shape": "capped trigonal prismatic", "donors": {"Cl": 2, "H₂O": 5}, "free_energy_above_it_with_no_outer_waters_kJ_per_mol": {"ωB97M-V": 5.9, "PBE0-D3(BJ)": 0.0, "r²SCAN-D4": 8.4, "LC-ωPBE-D3(BJ)": -3.1}}], "B3LYP-D4_harmonic_wavenumbers_cm⁻¹": "30 38 46 53 62 71 74 76 84 88 94 101 103 106 115 118 127 166 170 176 181 185 192 199 205 208 219 232 236 243 257 305 330 337 342 351 358 365 380 434 440 451 452 476 506 1544 1551 1557 1560 1560 1564 1568 3708 3708 3713 3713 3715 3718 3752 3812 3812 3813 3814 3814 3816 3830", "B3LYP-D4_atoms_Å": "La 0.000 0.000 0.000; Cl -2.968 0.748 -0.183; Cl 2.285 1.636 0.901; O -0.447 2.385 -1.073; O -1.111 -0.819 -2.257; O -0.889 1.277 2.155; O -1.587 -1.868 0.990; O 1.188 -2.268 -0.639; O 1.208 -1.081 2.110; O 1.768 0.388 -1.974; H 0.059 3.137 -0.725; H -1.383 2.587 -0.897; H -1.007 -1.763 -2.460; H -2.070 -0.677 -2.163; H -1.764 1.642 1.934; H -0.355 2.032 2.450; H -1.389 -2.163 1.894; H -2.480 -1.484 1.032; H 1.835 -2.141 -1.352; H 1.700 -2.610 0.112; H 1.879 -0.423 2.368; H 0.654 -1.205 2.897; H 1.397 0.830 -2.754; H 2.413 1.017 -1.605", "forms_compared_with_outer_waters": {"about": "Each is from its own search, and as DFT left it. Their free energies are by ωB97M-V and the learned potential's vibrations, and are unsure by about 10 kJ/mol. ", "forms": [{"form": "[LaCl₂(H₂O)₇]⁺", "spin": "singlet", "shape": "tricapped trigonal prismatic", "donors": {"Cl": 2, "H₂O": 7}, "free_energy_kJ_per_mol": 0}, {"form": "[LaCl₂(H₂O)₆]⁺", "spin": "singlet", "shape": "dodecahedral", "donors": {"Cl": 2, "H₂O": 6}, "free_energy_kJ_per_mol": 12}]}, "its_clusters_with_outer_waters": [{"hydrogen_bonds_given_to_the_outer_waters": 11, "hydrogen_bonds_taken_from_them": 8, "ωB97M-V_charge_on_them_e": 0.28, "B3LYP-D4_bonds_to_the_centre_Å": {"Cl": [3.131, 3.15], "H₂O": [2.612, 2.622, 2.63, 2.639, 2.707, 2.714, 2.733]}, "ωB97M-V_chemical_potential_less_that_with_no_outer_waters_kJ_per_mol": 4.8}], "the_first_cluster's_B3LYP-D4_atoms_Å": "La 0.000 0.000 0.000; Cl -3.049 0.690 -0.170; Cl 2.768 1.440 0.428; O -0.245 2.095 -1.697; O -1.032 -1.548 -1.871; O -0.812 2.203 1.399; O -1.434 -1.671 1.406; O 1.406 -2.215 0.183; O 1.030 -0.223 2.401; O 1.773 -0.294 -2.034; H 0.035 2.914 -1.238; H -1.130 2.275 -2.091; H -0.333 -2.163 -2.188; H -1.753 -2.119 -1.511; H -1.706 2.269 1.016; H -0.299 2.954 1.012; H -0.899 -2.437 1.723; H -1.923 -1.334 2.209; H 1.445 -2.687 -0.674; H 1.045 -2.867 0.826; H 1.806 0.364 2.396; H 0.544 -0.040 3.243; H 1.509 0.220 -2.844; H 2.567 0.149 -1.684; O 1.290 -2.906 -2.519; H 1.661 -3.445 -3.232; H 1.709 -2.017 -2.578; O -4.125 1.349 2.747; H -3.693 2.174 3.019; H -3.856 1.228 1.810; O -1.646 -0.090 -4.189; H -2.123 0.698 -3.855; H -1.493 -0.633 -3.383; O 0.868 3.904 0.090; H 1.669 3.347 0.222; H 1.140 4.824 0.229; O 0.072 -3.905 1.873; H 0.321 -4.328 2.708; H -0.459 -4.566 1.357; O -2.736 2.169 -2.863; H -3.131 1.791 -2.046; H -3.268 2.947 -3.088; O -1.549 -5.404 0.293; H -1.104 -5.783 -0.480; H -2.069 -4.641 -0.056; O -2.662 -0.842 3.637; H -3.200 -0.050 3.405; H -1.886 -0.485 4.124; O 0.832 1.180 -4.098; H 0.551 1.774 -3.370; H 0.001 0.681 -4.285; O -2.810 -3.063 -0.456; H -2.488 -2.510 0.303; H -3.770 -2.939 -0.497; O -0.972 2.836 4.088; H -0.967 2.653 3.118; H -1.890 3.066 4.299; O -0.364 0.283 4.686; H -0.574 1.251 4.614; H 0.046 0.151 5.554"}, {"species": "[LaCl₂(OH)(H₂O)₄]", "spin": "singlet", "coordination_number": 7, "shape": "distorted pentagonal bipyramidal", "opposite_each_other": ["H₂O and OH"], "bonds_to_the_centre": [{"donor": "Cl", "B3LYP-D4_lengths_Å": [2.923, 2.936], "ωB97M-V_bond_orders": [0.5, 0.5]}, {"donor": "OH", "B3LYP-D4_lengths_Å": [2.281], "ωB97M-V_bond_orders": [0.76]}, {"donor": "H₂O", "B3LYP-D4_lengths_Å": [2.646, 2.647, 2.657, 2.684], "ωB97M-V_bond_orders": [0.25, 0.24, 0.24, 0.21]}], "ωB97M-V_charges_e": {"La": 1.45, "Cl, on average": -0.68, "H₂O, on average": 0.12, "OH": -0.57}, "most_positive_proton": {"on": "O", "ωB97M-V_charge_e": 0.426, "B3LYP-D4_bond_length_Å": 0.971}, "ωB97M-V_levels_eV": {"highest filled": -9.855, "lowest empty": 0.386}, "ωB97M-V_dipole_D": 12.7, "ωB97M-V_SMD_solvation_energy_kJ_per_mol": -224.6, "B3LYP-D4_zero_point_energy_kJ_per_mol": 279.6, "symmetry_number": 1, "searched": {"relaxations by the learned potential": 264, "constitutions ranked by DFT": 20, "forms that DFT began to relax": 12}, "other_forms": [{"form": "[LaCl₂(OH)(H₂O)₆]", "spin": "singlet", "shape": "tricapped trigonal prismatic", "donors": {"Cl": 2, "H₂O": 6, "OH": 1}, "free_energy_above_it_with_no_outer_waters_kJ_per_mol": {"ωB97M-V": 12.6, "PBE0-D3(BJ)": 14.8, "r²SCAN-D4": 5.1, "LC-ωPBE-D3(BJ)": 20.4}}, {"form": "[LaCl₂(OH)(H₂O)₅]", "spin": "singlet", "shape": "dodecahedral", "donors": {"Cl": 2, "OH": 1, "H₂O": 5}, "free_energy_above_it_with_no_outer_waters_kJ_per_mol": {"ωB97M-V": 6.7, "PBE0-D3(BJ)": 7.2, "r²SCAN-D4": 2.5, "LC-ωPBE-D3(BJ)": 10.1}}], "B3LYP-D4_harmonic_wavenumbers_cm⁻¹": "23i 22 43 57 70 73 81 83 84 99 105 140 158 169 181 184 188 199 206 222 228 233 242 262 289 304 328 382 414 416 434 446 1551 1559 1559 1565 3728 3740 3742 3754 3820 3825 3826 3834 3872", "B3LYP-D4_atoms_Å": "La 0.000 0.000 0.000; Cl 1.673 0.329 -2.375; Cl -2.788 0.129 0.911; O -0.065 0.974 2.461; O 0.416 -2.207 0.403; O -1.604 -0.433 -2.060; O 2.432 0.799 0.715; O -0.220 2.585 -0.687; H 0.623 -3.143 0.492; H 0.125 2.791 -1.571; H 2.908 0.986 -0.112; H -1.371 -0.029 -2.911; H 2.489 1.616 1.236; H 0.455 1.772 2.646; H -2.515 -0.153 -1.873; H -1.099 2.996 -0.655; H -0.979 1.195 2.705", "forms_compared_with_outer_waters": {"about": "Each is from its own search, and as DFT left it. Their free energies are by ωB97M-V and the learned potential's vibrations, and are unsure by about 10 kJ/mol. ", "forms": [{"form": "[LaCl₂(OH)(H₂O)₄]", "spin": "singlet", "shape": "pentagonal bipyramidal", "donors": {"Cl": 2, "H₂O": 4, "OH": 1}, "free_energy_kJ_per_mol": 0}, {"form": "[LaCl₂(OH)(H₂O)₅]", "spin": "singlet", "shape": "dodecahedral", "donors": {"Cl": 2, "H₂O": 5, "OH": 1}, "free_energy_kJ_per_mol": 7}]}, "its_clusters_with_outer_waters": [{"hydrogen_bonds_given_to_the_outer_waters": 7, "hydrogen_bonds_taken_from_them": 8, "ωB97M-V_charge_on_them_e": 0.02, "B3LYP-D4_bonds_to_the_centre_Å": {"Cl": [3.02, 3.07], "OH": [2.355], "H₂O": [2.59, 2.591, 2.666, 2.668]}, "ωB97M-V_chemical_potential_less_that_with_no_outer_waters_kJ_per_mol": -25.4}], "the_first_cluster's_B3LYP-D4_atoms_Å": "La 0.000 0.000 0.000; Cl 1.612 -0.625 -2.537; Cl -2.685 -0.029 1.383; O 0.090 1.382 2.280; O 0.775 -1.907 1.143; O -1.644 -1.014 -1.725; O 2.106 1.506 0.104; O -0.903 2.278 -1.050; H 0.442 -2.815 1.112; H -0.278 2.497 -1.783; H 2.833 1.526 -0.566; H -1.455 -0.931 -2.692; H 2.524 1.458 0.991; H 1.014 1.337 2.637; H -2.603 -0.790 -1.635; H -0.819 2.970 -0.346; H -0.501 1.071 2.983; O 3.968 1.454 -1.891; H 3.465 0.716 -2.288; H 3.744 2.232 -2.456; O -4.242 -0.141 -1.398; H -3.988 0.736 -1.781; H -4.035 -0.052 -0.446; O 2.719 1.095 2.764; H 3.279 1.503 3.441; H 2.836 0.106 2.840; O -3.267 2.223 -2.405; H -2.441 2.247 -1.859; H -3.825 2.943 -2.024; O 3.105 3.605 -3.420; H 3.458 3.612 -4.323; H 2.187 3.251 -3.504; O -1.722 1.981 -4.642; H -2.050 2.387 -5.458; H -2.398 2.167 -3.943; O 0.663 2.375 -3.295; H -0.113 2.309 -3.900; H 0.967 1.452 -3.169; O 2.770 -1.577 2.789; H 3.559 -1.953 2.372; H 2.008 -1.757 2.140; O -1.016 -0.698 -4.383; H -1.267 0.239 -4.554; H -0.073 -0.663 -4.133; O -3.528 3.053 1.376; H -4.015 3.217 2.198; H -3.332 2.089 1.381; O -4.730 4.034 -0.931; H -4.331 3.725 -0.084; H -4.459 4.962 -1.012; O -0.840 3.814 1.194; H -0.438 3.057 1.672; H -1.805 3.690 1.337"}], "notes_on_the_results": {"doubts": ["[LaCl₂(H₂O)₇]⁺: Other clusters with outer waters were dropped as DFT relaxed them (in 1 attempt, a ligand came off the centre), so any that lasted may be untypical."]}, "run_times": ["a search by a learned potential (OrbMol-v2, with a cheap continuum), with single points by B3LYP-D4 in C-PCM water in PySCF, 2 runs (3 to 27 atoms): 18 to 468 s each on 8 vCPUs (AMD EPYC).", "relaxation of the likeliest forms by B3LYP-D4 in C-PCM water, in PySCF, 5 runs (23 to 27 atoms): 235 to 1,957 s each on 8 vCPUs (AMD EPYC).", "a search by a learned potential (OrbMol-v2, with a cheap continuum), with single points and forces by B3LYP-D4 in C-PCM water in PySCF, 2 runs (26 to 27 atoms): 360 to 474 s each on 8 vCPUs (AMD EPYC).", "a search by a learned potential (OrbMol-v2, with a cheap continuum and a closed-shell stand-in for the centre), with single points by B3LYP-D4 in C-PCM water in PySCF (24 atoms): 426 s on 8 vCPUs (AMD EPYC).", "a search by a learned potential (OrbMol-v2, with a cheap continuum and a closed-shell stand-in for the centre), with single points and forces by B3LYP-D4 in C-PCM water in PySCF, 2 runs (23 to 27 atoms): 495 to 743 s each on 8 vCPUs (AMD EPYC, Intel Xeon).", "relaxation of the likeliest forms by B3LYP-D4 in C-PCM water, in PySCF (3 atoms): 17 s on 4 vCPUs (AMD EPYC).", "vibrations by B3LYP-D4 in C-PCM water, in PySCF (3 atoms): 5 s on 4 vCPUs (AMD EPYC).", "def2-TZVPD single points in PySCF, in four functionals in SMD water, and in ωB97M-V also in C-PCM and a vacuum, 13 runs (3 to 24 atoms): 11 to 1,271 s each on 4 vCPUs (AMD EPYC, Intel Xeon).", "vibrations by B3LYP-D4 in C-PCM water, in PySCF, 6 runs (17 to 24 atoms): 288 to 986 s each on 16 vCPUs (AMD EPYC).", "a search of outer waters by a learned potential (OrbMol-v2, with a cheap continuum), 4 runs (53 to 60 atoms): 685 to 1,279 s each on 32 vCPUs (AMD EPYC, Intel Xeon).", "relaxation with outer waters by B3LYP-D4 in C-PCM water, in PySCF, 2 runs (60 atoms): 907 to 1,378 s each on 32 vCPUs (AMD EPYC, Intel Xeon).", "a search of outer waters by a learned potential (OrbMol-v2, with a cheap continuum), with a closed-shell stand-in for the centre, 4 runs (53 to 60 atoms): 796 to 2,432 s each on 32 vCPUs (AMD EPYC, Intel Xeon).", "def2-TZVPD single points in PySCF, in three functionals in SMD water, 3 runs (57 to 60 atoms): 687 to 1,937 s each on 32 vCPUs (AMD EPYC).", "relaxation with outer waters by B3LYP-D4 in C-PCM water, in PySCF, 6 runs (53 to 59 atoms): 750 to 2,655 s each on 16 vCPUs (AMD EPYC).", "vibrations with outer waters by B3LYP-D4 in C-PCM water, in PySCF, 5 runs (53 to 60 atoms): 2,105 to 2,762 s each on 32 vCPUs (AMD EPYC, Intel Xeon).", "def2-TZVPD single points in PySCF, in three functionals in SMD water (53 atoms): 1,466 s on 16 vCPUs (AMD EPYC)."]}